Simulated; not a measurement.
{"series": "Core levels after adsorption of trimethylsilyl compounds, Me3SiX, on bare TiN(100)", "what_changes": "the group X", "about": "These values are gathered from the members' own records, and the series may have further members that aren't given here. A pair of members is compared in the methods that have both. The methods disagree on it if two put it in opposite orders, each by more than any stated margin, and it's otherwise too close to tell if one is within that margin. Signs are counted likewise. A percentage is null where the mean size is within the margin. Agreement between methods doesn't show that they're right.", "quantities": [{"quantity": "Si 2p3/2 binding energy from the Fermi level, in eV", "methods_and_checks": ["Plane-wave PAW DFT in VASP 6.6.1, as the difference of total energies with and without a core hole, corrected on a surface for the hole's periodic images. Each functional takes the same structure, which r²SCAN+rVV10 in our DFT code relaxed, mostly from a learned potential's proposal. Each element's binding energies are tied to one measured line, so the functionals' agreement on their size shows little, and it's their changes between members that test them. The runs have a frozen core, and on our test molecules r²SCAN's 2p shifts of Al, Si, P and S were on average 6 to 7% larger than all-electron PySCF's, by up to 0.6 eV, and some metals' were off by as large a share or more. A small shift whose initial- and final-state parts nearly cancel can be off by a larger one. A member with unlike atoms of an element gives the sort that its note names. Unless the quantity names an element, that atom can be of another element from one member to the next, as the one that binds comes first. Outside metals each face has its own zero, its vacuum level, so a change of binding energy between faces includes that of their potentials, and spectra wouldn't show it as it stands. Members can differ in their site and coverage, and their own records have the known errors."], "members": [{"member": "SiHMe3", "note": "2p3/2 of Si in SiHMe3, bonded to H and 3 C; its own record has a doubt; its sort is unchecked against measurements. With a hole in every cell the work function is under 2 eV, so the species probably draws too many electrons.", "r²SCAN": 102.11, "RPBE": 101.98, "PBEsol": 101.88}, {"member": "SiMe3Cl", "note": "2p3/2 of Si in SiMe3Cl, bonded to 3 C and Cl; its own record has a doubt; its sort is unchecked against measurements. With a hole in every cell the work function is under 2 eV, so the species probably draws too many electrons.", "r²SCAN": 102.7, "RPBE": 102.49, "PBEsol": 102.46}, {"member": "SiMe3(OMe)", "note": "2p3/2 of Si in SiMe3(OMe), bonded to O and 3 C; its own record has a doubt; its sort is unchecked against measurements. With a hole in every cell the work function is under 2 eV, so the species probably draws too many electrons.", "r²SCAN": 102.92, "RPBE": 102.7, "PBEsol": 102.63}, {"member": "SiMe3(OEt)", "note": "2p3/2 of Si in SiMe3(OEt), bonded to O and 3 C; its own record has a doubt; its sort is unchecked against measurements. With a hole in every cell the work function is under 2 eV, so the species probably draws too many electrons.", "r²SCAN": 102.92, "RPBE": 102.72, "PBEsol": 102.64}, {"member": "SiMe3(NMe2)", "note": "2p3/2 of Si in SiMe3(NMe2), bonded to N and 3 C; its own record has a doubt; its sort is unchecked against measurements. With a hole in every cell the work function is under 2 eV, so the species probably draws too many electrons.", "r²SCAN": 102.58, "RPBE": 102.4, "PBEsol": 102.33}, {"member": "SiMe3(NC4H8)", "note": "2p3/2 of Si in SiMe3(NC4H8), bonded to N and 3 C; its own record has a doubt; its sort is unchecked against measurements. With a hole in every cell the work function is under 2 eV, so the species probably draws too many electrons.", "r²SCAN": 102.53, "RPBE": 102.36, "PBEsol": 102.28}], "agreement": {"margin": 0.1, "all methods": {"on_each_member's_sign": {"agree": 6, "disagree": 0}, "on_each_pair's_order": {"agree": 12, "disagree": 0, "too_close_to_tell": 3}}, "RPBE against r²SCAN": {"on_each_member's_sign": {"agree": 6, "disagree": 0}, "on_each_pair's_order": {"agree": 12, "disagree": 0, "too_close_to_tell": 3}, "mean_difference": -0.185, "mean_absolute_difference_as_percent_of_the_mean_size": 0.2, "mean_absolute_difference_in_changes_between_members_as_percent_of_their_mean_size": 11.0}, "PBEsol against r²SCAN": {"on_each_member's_sign": {"agree": 6, "disagree": 0}, "on_each_pair's_order": {"agree": 13, "disagree": 0, "too_close_to_tell": 2}, "mean_difference": -0.257, "mean_absolute_difference_as_percent_of_the_mean_size": 0.3, "mean_absolute_difference_in_changes_between_members_as_percent_of_their_mean_size": 7.9}}}, {"quantity": "shift of the named atom's line from the free molecule's, in eV", "methods_and_checks": ["Plane-wave PAW DFT in VASP 6.6.1, as the difference of total energies with and without a core hole, corrected on a surface for the hole's periodic images. Each functional takes the same structure, which r²SCAN+rVV10 in our DFT code relaxed, mostly from a learned potential's proposal. Each element's binding energies are tied to one measured line, so the functionals' agreement on their size shows little, and it's their changes between members that test them. The runs have a frozen core, and on our test molecules r²SCAN's 2p shifts of Al, Si, P and S were on average 6 to 7% larger than all-electron PySCF's, by up to 0.6 eV, and some metals' were off by as large a share or more. A small shift whose initial- and final-state parts nearly cancel can be off by a larger one. A member with unlike atoms of an element gives the sort that its note names. Unless the quantity names an element, that atom can be of another element from one member to the next, as the one that binds comes first. Outside metals each face has its own zero, its vacuum level, so a change of binding energy between faces includes that of their potentials, and spectra wouldn't show it as it stands. Members can differ in their site and coverage, and their own records have the known errors."], "members": [{"member": "SiHMe3", "note": "2p3/2 of Si in SiHMe3, bonded to H and 3 C; counted from free SiHMe3's Si bonded to H and 3 C; its own record has a doubt; its sort is unchecked against measurements. With a hole in every cell the work function is under 2 eV, so the species probably draws too many electrons.", "r²SCAN": -1.15, "RPBE": -1.32, "PBEsol": -1.21}, {"member": "SiMe3Cl", "note": "2p3/2 of Si in SiMe3Cl, bonded to 3 C and Cl; counted from free SiMe3Cl's Si bonded to 3 C and Cl; its own record has a doubt; its sort is unchecked against measurements. With a hole in every cell the work function is under 2 eV, so the species probably draws too many electrons.", "r²SCAN": -1.51, "RPBE": -1.69, "PBEsol": -1.53}, {"member": "SiMe3(OMe)", "note": "2p3/2 of Si in SiMe3(OMe), bonded to O and 3 C; counted from free SiMe3(OMe)'s Si bonded to O and 3 C; its own record has a doubt; its sort is unchecked against measurements. With a hole in every cell the work function is under 2 eV, so the species probably draws too many electrons.", "r²SCAN": -0.69, "RPBE": -0.9, "PBEsol": -0.77}, {"member": "SiMe3(OEt)", "note": "2p3/2 of Si in SiMe3(OEt), bonded to O and 3 C; counted from free SiMe3(OEt)'s Si bonded to O and 3 C; its own record has a doubt; its sort is unchecked against measurements. With a hole in every cell the work function is under 2 eV, so the species probably draws too many electrons.", "r²SCAN": -0.61, "RPBE": -0.81, "PBEsol": -0.69}, {"member": "SiMe3(NMe2)", "note": "2p3/2 of Si in SiMe3(NMe2), bonded to N and 3 C; counted from free SiMe3(NMe2)'s Si bonded to N and 3 C; its own record has a doubt; its sort is unchecked against measurements. With a hole in every cell the work function is under 2 eV, so the species probably draws too many electrons.", "r²SCAN": -0.57, "RPBE": -0.75, "PBEsol": -0.63}, {"member": "SiMe3(NC4H8)", "note": "2p3/2 of Si in SiMe3(NC4H8), bonded to N and 3 C; counted from free SiMe3(NC4H8)'s Si bonded to N and 3 C; its own record has a doubt; its sort is unchecked against measurements. With a hole in every cell the work function is under 2 eV, so the species probably draws too many electrons.", "r²SCAN": -0.46, "RPBE": -0.64, "PBEsol": -0.52}], "agreement": {"margin": 0.1, "all methods": {"on_each_member's_sign": {"agree": 6, "disagree": 0}, "on_each_pair's_order": {"agree": 13, "disagree": 0, "too_close_to_tell": 2}}, "RPBE against r²SCAN": {"on_each_member's_sign": {"agree": 6, "disagree": 0}, "on_each_pair's_order": {"agree": 13, "disagree": 0, "too_close_to_tell": 2}, "mean_difference": -0.187, "mean_absolute_difference_as_percent_of_the_mean_size": 22.4, "mean_absolute_difference_in_changes_between_members_as_percent_of_their_mean_size": 3.7}, "PBEsol against r²SCAN": {"on_each_member's_sign": {"agree": 6, "disagree": 0}, "on_each_pair's_order": {"agree": 13, "disagree": 0, "too_close_to_tell": 2}, "mean_difference": -0.06, "mean_absolute_difference_as_percent_of_the_mean_size": 7.2, "mean_absolute_difference_in_changes_between_members_as_percent_of_their_mean_size": 5.1}}}, {"quantity": "C 1s binding energy from the Fermi level, in eV", "methods_and_checks": ["Plane-wave PAW DFT in VASP 6.6.1, as the difference of total energies with and without a core hole, corrected on a surface for the hole's periodic images. Each functional takes the same structure, which r²SCAN+rVV10 in our DFT code relaxed, mostly from a learned potential's proposal. Each element's binding energies are tied to one measured line, so the functionals' agreement on their size shows little, and it's their changes between members that test them. The runs have a frozen core, and on our test molecules r²SCAN's 2p shifts of Al, Si, P and S were on average 6 to 7% larger than all-electron PySCF's, by up to 0.6 eV, and some metals' were off by as large a share or more. A small shift whose initial- and final-state parts nearly cancel can be off by a larger one. A member with unlike atoms of an element gives the sort that its note names. Unless the quantity names an element, that atom can be of another element from one member to the next, as the one that binds comes first. Outside metals each face has its own zero, its vacuum level, so a change of binding energy between faces includes that of their potentials, and spectra wouldn't show it as it stands. Members can differ in their site and coverage, and their own records have the known errors."], "members": [{"member": "SiHMe3", "note": "1s of C in SiHMe3, bonded to 3 H and Si; its own record has a doubt; its sort is unchecked against measurements. With a hole in every cell the work function is under 2 eV, so the species probably draws too many electrons.", "r²SCAN": 285.73, "RPBE": 285.61, "PBEsol": 285.56}, {"member": "SiMe3Cl", "note": "1s of C in SiMe3Cl, bonded to 3 H and Si; its own record has a doubt; its sort is unchecked against measurements. With a hole in every cell the work function is under 2 eV, so the species probably draws too many electrons.", "r²SCAN": 285.86, "RPBE": 285.75, "PBEsol": 285.69}, {"member": "SiMe3(OMe)", "note": "1s of C in SiMe3(OMe), bonded to 3 H and Si; its own record has a doubt; its sort is unchecked against measurements. With a hole in every cell the work function is under 2 eV, so the species probably draws too many electrons.", "r²SCAN": 285.75, "RPBE": 285.63, "PBEsol": 285.59}, {"member": "SiMe3(OEt)", "note": "1s of C in SiMe3(OEt), bonded to 3 H and Si; its own record has a doubt; its sort is unchecked against measurements. With a hole in every cell the work function is under 2 eV, so the species probably draws too many electrons.", "r²SCAN": 285.73, "RPBE": 285.62, "PBEsol": 285.58}, {"member": "SiMe3(NMe2)", "note": "1s of C in SiMe3(NMe2), bonded to 3 H and N; its own record has a doubt; its sort is unchecked against measurements. With a hole in every cell the work function is under 2 eV, so the species probably draws too many electrons.", "r²SCAN": 287.1, "RPBE": 286.94, "PBEsol": 286.87}, {"member": "SiMe3(NC4H8)", "note": "1s of C in SiMe3(NC4H8), bonded to 3 H and Si; its own record has a doubt; its sort is unchecked against measurements. With a hole in every cell the work function is under 2 eV, so the species probably draws too many electrons.", "r²SCAN": 285.68, "RPBE": 285.56, "PBEsol": 285.51}], "agreement": {"margin": 0.1, "all methods": {"on_each_member's_sign": {"agree": 6, "disagree": 0}, "on_each_pair's_order": {"agree": 8, "disagree": 0, "too_close_to_tell": 7}}, "RPBE against r²SCAN": {"on_each_member's_sign": {"agree": 6, "disagree": 0}, "on_each_pair's_order": {"agree": 9, "disagree": 0, "too_close_to_tell": 6}, "mean_difference": -0.123, "mean_absolute_difference_as_percent_of_the_mean_size": 0.0, "mean_absolute_difference_in_changes_between_members_as_percent_of_their_mean_size": 3.7}, "PBEsol against r²SCAN": {"on_each_member's_sign": {"agree": 6, "disagree": 0}, "on_each_pair's_order": {"agree": 8, "disagree": 0, "too_close_to_tell": 7}, "mean_difference": -0.175, "mean_absolute_difference_as_percent_of_the_mean_size": 0.1, "mean_absolute_difference_in_changes_between_members_as_percent_of_their_mean_size": 5.7}}}, {"quantity": "shift from the substrate's own line, of a surface atom that the species has changed, in eV", "methods_and_checks": ["Plane-wave PAW DFT in VASP 6.6.1, as the difference of total energies with and without a core hole, corrected on a surface for the hole's periodic images. Each functional takes the same structure, which r²SCAN+rVV10 in our DFT code relaxed, mostly from a learned potential's proposal. Each element's binding energies are tied to one measured line, so the functionals' agreement on their size shows little, and it's their changes between members that test them. The runs have a frozen core, and on our test molecules r²SCAN's 2p shifts of Al, Si, P and S were on average 6 to 7% larger than all-electron PySCF's, by up to 0.6 eV, and some metals' were off by as large a share or more. A small shift whose initial- and final-state parts nearly cancel can be off by a larger one. A member with unlike atoms of an element gives the sort that its note names. Unless the quantity names an element, that atom can be of another element from one member to the next, as the one that binds comes first. Outside metals each face has its own zero, its vacuum level, so a change of binding energy between faces includes that of their potentials, and spectra wouldn't show it as it stands. Members can differ in their site and coverage, and their own records have the known errors."], "members": [{"member": "SiHMe3", "note": "2p3/2 of surface Ti bonded to 5 N and H; its sort is unchecked against measurements", "r²SCAN": 0.05, "RPBE": 0.03, "PBEsol": 0.03}, {"member": "SiMe3Cl", "note": "2p3/2 of surface Ti bonded to 5 N, and to Cl of the species; its sort is unchecked against measurements", "r²SCAN": 0.09, "RPBE": 0.07, "PBEsol": 0.07}, {"member": "SiMe3(OMe)", "note": "2p3/2 of surface Ti bonded to 5 N, and to O of the species; its sort is unchecked against measurements", "r²SCAN": 0.18, "RPBE": 0.15, "PBEsol": 0.16}, {"member": "SiMe3(OEt)", "note": "2p3/2 of surface Ti bonded to 5 N, and to O of the species; its sort is unchecked against measurements", "r²SCAN": 0.19, "RPBE": 0.15, "PBEsol": 0.16}, {"member": "SiMe3(NMe2)", "note": "2p3/2 of surface Ti bonded to 5 N, and to N of the species; its sort is unchecked against measurements", "r²SCAN": 0.17, "RPBE": 0.13, "PBEsol": 0.14}, {"member": "SiMe3(NC4H8)", "note": "2p3/2 of surface Ti bonded to 5 N, and to N of the species; its sort is unchecked against measurements", "r²SCAN": 0.18, "RPBE": 0.14, "PBEsol": 0.15}], "agreement": {"margin": 0.1, "all methods": {"on_each_member's_sign": {"agree": 4, "disagree": 0, "too_close_to_tell": 2}, "on_each_pair's_order": {"agree": 3, "disagree": 0, "too_close_to_tell": 12}}, "RPBE against r²SCAN": {"on_each_member's_sign": {"agree": 4, "disagree": 0, "too_close_to_tell": 2}, "on_each_pair's_order": {"agree": 3, "disagree": 0, "too_close_to_tell": 12}, "mean_difference": -0.0317, "mean_absolute_difference_as_percent_of_the_mean_size": 22.1, "mean_absolute_difference_in_changes_between_members_as_percent_of_their_mean_size": null}, "PBEsol against r²SCAN": {"on_each_member's_sign": {"agree": 4, "disagree": 0, "too_close_to_tell": 2}, "on_each_pair's_order": {"agree": 4, "disagree": 0, "too_close_to_tell": 11}, "mean_difference": -0.025, "mean_absolute_difference_as_percent_of_the_mean_size": 17.4, "mean_absolute_difference_in_changes_between_members_as_percent_of_their_mean_size": null}}}, {"quantity": "O 1s binding energy from the Fermi level, in eV", "methods_and_checks": ["Plane-wave PAW DFT in VASP 6.6.1, as the difference of total energies with and without a core hole, corrected on a surface for the hole's periodic images. Each functional takes the same structure, which r²SCAN+rVV10 in our DFT code relaxed, mostly from a learned potential's proposal. Each element's binding energies are tied to one measured line, so the functionals' agreement on their size shows little, and it's their changes between members that test them. The runs have a frozen core, and on our test molecules r²SCAN's 2p shifts of Al, Si, P and S were on average 6 to 7% larger than all-electron PySCF's, by up to 0.6 eV, and some metals' were off by as large a share or more. A small shift whose initial- and final-state parts nearly cancel can be off by a larger one. A member with unlike atoms of an element gives the sort that its note names. Unless the quantity names an element, that atom can be of another element from one member to the next, as the one that binds comes first. Outside metals each face has its own zero, its vacuum level, so a change of binding energy between faces includes that of their potentials, and spectra wouldn't show it as it stands. Members can differ in their site and coverage, and their own records have the known errors."], "members": [{"member": "SiMe3(OMe)", "note": "1s of O in SiMe3(OMe), bonded to C and Si, and to Ti of the surface; its own record has a doubt; its sort is unchecked against measurements. With a hole in every cell the work function is under 2 eV, so the species probably draws too many electrons.", "r²SCAN": 534.13, "RPBE": 533.91, "PBEsol": 533.98}, {"member": "SiMe3(OEt)", "note": "1s of O in SiMe3(OEt), bonded to C and Si, and to Ti of the surface; its own record has a doubt; its sort is unchecked against measurements. With a hole in every cell the work function is under 2 eV, so the species probably draws too many electrons.", "r²SCAN": 534.07, "RPBE": 533.86, "PBEsol": 533.91}], "agreement": {"margin": 0.1, "all methods": {"on_each_member's_sign": {"agree": 2, "disagree": 0}, "on_each_pair's_order": {"agree": 0, "disagree": 0, "too_close_to_tell": 1}}, "RPBE against r²SCAN": {"on_each_member's_sign": {"agree": 2, "disagree": 0}, "on_each_pair's_order": {"agree": 0, "disagree": 0, "too_close_to_tell": 1}, "mean_difference": -0.215, "mean_absolute_difference_as_percent_of_the_mean_size": 0.0, "mean_absolute_difference_in_changes_between_members_as_percent_of_their_mean_size": null}, "PBEsol against r²SCAN": {"on_each_member's_sign": {"agree": 2, "disagree": 0}, "on_each_pair's_order": {"agree": 0, "disagree": 0, "too_close_to_tell": 1}, "mean_difference": -0.155, "mean_absolute_difference_as_percent_of_the_mean_size": 0.0, "mean_absolute_difference_in_changes_between_members_as_percent_of_their_mean_size": null}}}, {"quantity": "N 1s binding energy from the Fermi level, in eV", "methods_and_checks": ["Plane-wave PAW DFT in VASP 6.6.1, as the difference of total energies with and without a core hole, corrected on a surface for the hole's periodic images. Each functional takes the same structure, which r²SCAN+rVV10 in our DFT code relaxed, mostly from a learned potential's proposal. Each element's binding energies are tied to one measured line, so the functionals' agreement on their size shows little, and it's their changes between members that test them. The runs have a frozen core, and on our test molecules r²SCAN's 2p shifts of Al, Si, P and S were on average 6 to 7% larger than all-electron PySCF's, by up to 0.6 eV, and some metals' were off by as large a share or more. A small shift whose initial- and final-state parts nearly cancel can be off by a larger one. A member with unlike atoms of an element gives the sort that its note names. Unless the quantity names an element, that atom can be of another element from one member to the next, as the one that binds comes first. Outside metals each face has its own zero, its vacuum level, so a change of binding energy between faces includes that of their potentials, and spectra wouldn't show it as it stands. Members can differ in their site and coverage, and their own records have the known errors."], "members": [{"member": "SiMe3(NMe2)", "note": "1s of N in SiMe3(NMe2), bonded to 2 C and Si, and to Ti of the surface; its own record has a doubt; its sort is unchecked against measurements. With a hole in every cell the work function is under 2 eV, so the species probably draws too many electrons.", "r²SCAN": 400.62, "RPBE": 400.49, "PBEsol": 400.54}, {"member": "SiMe3(NC4H8)", "note": "1s of N in SiMe3(NC4H8), bonded to 2 C and Si, and to Ti of the surface; its own record has a doubt; its sort is unchecked against measurements. With a hole in every cell the work function is under 2 eV, so the species probably draws too many electrons.", "r²SCAN": 400.32, "RPBE": 400.2, "PBEsol": 400.25}], "agreement": {"margin": 0.1, "all methods": {"on_each_member's_sign": {"agree": 2, "disagree": 0}, "on_each_pair's_order": {"agree": 1, "disagree": 0}}, "RPBE against r²SCAN": {"on_each_member's_sign": {"agree": 2, "disagree": 0}, "on_each_pair's_order": {"agree": 1, "disagree": 0}, "mean_difference": -0.125, "mean_absolute_difference_as_percent_of_the_mean_size": 0.0, "mean_absolute_difference_in_changes_between_members_as_percent_of_their_mean_size": 3.3}, "PBEsol against r²SCAN": {"on_each_member's_sign": {"agree": 2, "disagree": 0}, "on_each_pair's_order": {"agree": 1, "disagree": 0}, "mean_difference": -0.075, "mean_absolute_difference_as_percent_of_the_mean_size": 0.0, "mean_absolute_difference_in_changes_between_members_as_percent_of_their_mean_size": 3.3}}}]}